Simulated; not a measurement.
{"formula": "SmAgAs2", "space_group": "P4/nmm", "property": "electric field gradients and quadrupole couplings", "method": {"name": "r²SCAN", "program": "our DFT code", "known_error": "In our tests on 74 crystals, 83 quadrupole couplings of various elements lay typically 10% from the measured ones, and within 25% four times in five, though small ones can be far off."}, "notes": ["The gradients are for atoms at rest. Vzz is the tensor's principal value of largest size. A coupling is the size of eQVzz/h, for the isotope's tabulated quadrupole moment Q (Stone, IAEA, INDC(NDS)-0833, 2021). A site's number counts its element's sites in the structure's order.", "In our tests on five metals of lanthanides with 4f in the core, each relaxed in both codes, our DFT code's and VASP's gradients at atoms other than the lanthanide and Pt differed by up to a quarter, and small ones and their asymmetries by more.", "Any hyperfine field from the 4f moments of Sm is left out.", "The remaining notes are on the crystal's structure and ground state.", "A real form can lie above another if it is made at high pressure or temperature. DFT can also misrank two forms, as r²SCAN puts rutile above anatase, and hcp Co above bcc.", "Sm is calculated as trivalent, with its 4f electrons held in the core, so their moment and levels are left out. Its PAW file is pslibrary's, regenerated with an added f projector that was set by agreement with VASP."], "caution": "Some of these results are doubtful; see the notes after them.", "values": {"sites": {"Sm": {"Vzz_1e21_V_per_m2": null}, "Ag": {"Vzz_1e21_V_per_m2": 0.41, "asymmetry": 0.0}, "As1": {"Vzz_1e21_V_per_m2": -31.9, "asymmetry": 0.0, "Vzz_axis": "along c", "isotope": "75As", "quadrupole_coupling_size_MHz": 240, "highest_NQR_line_MHz": 120}, "As2": {"Vzz_1e21_V_per_m2": 10.6, "asymmetry": 0.0, "Vzz_axis": "along c", "isotope": "75As", "quadrupole_coupling_size_MHz": 79.4, "highest_NQR_line_MHz": 39.7}}}, "structure": {"origin_choice": 2, "cell": {"a": 4.001, "c": 10.571}, "sites": [["Sm", "2c", 0.25, 0.25, 0.2742], ["Ag", "2a", 0.75, 0.25, 0], ["As", "2b", 0.75, 0.25, 0.5], ["As", "2c", 0.25, 0.25, 0.8201]], "relaxed_in": "r²SCAN", "starting_structure": "a calculated one from the Materials Project"}, "ground_state": {"method": "r²SCAN", "program": "our DFT code", "energy_above_hull_meV_per_atom": 14, "magnetic_order_without_4f_moments": "none"}, "notes_on_the_results": {"notes": ["In 10²¹ V/m², Vzz comes out as +5.28 (asymmetry 0.00) at Sm. That isn't given as a value, since the 4f electrons are frozen as a round shell, which leaves out their own gradient.", "By Löwdin's projections, As1's p orbital along the axis of Vzz holds 1.44 electrons, and the two across it 1.00 each on average; As2's p orbital along the axis of Vzz holds 1.31 electrons, and the two across it 1.36 each on average. These counts move charge from anions to cations, so they compare only between sites with like neighbours, and to about 0.03 electron. In our tests such counts followed large changes of a gradient, but not always those of about 10%.", "At Ag, a coarser mesh of k-points may change the gradient by up to a quarter, or by 0.04 × 10²¹ V/m² where it is small.", "The remaining notes are on the crystal's structure and ground state.", "Another structure of this formula, one from the Materials Project in space group Pnma, lies 9 meV per atom below the crystal."]}, "run_times": {"this_property": ["Our DFT code, r²SCAN single point with electric field gradients (8 atoms, 2,312 k-points): 13 s on 16 vCPUs (AMD EPYC).", "Our DFT code, r²SCAN single point with electric field gradients (8 atoms, 1,152 k-points): 29 s on 4 vCPUs (AMD EPYC).", "Our DFT code, r²SCAN single point (8 atoms, 588 k-points): 28 s on 4 vCPUs (AMD EPYC).", "Together these used 7.3 vCPU-minutes."]}}